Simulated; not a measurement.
{"formula": "BaPb5S6", "space_group": "C2/m", "property": "Bader charges", "method": {"name": "r²SCAN+rVV10, with Bader's analysis of the density", "program": "our DFT code", "known_error": "In our tests on over 100 crystals, our DFT code's and VASP's mean charges of an element differed by 0.01 e in the median, and by about 0.3 e at most, in perchlorates, where our DFT code's match a calculation with all the electrons."}, "notes": ["A Bader charge is not an oxidation state: in a salt it's usually smaller, and in an alloy it also counts how the atoms share the space.", "Our own script averages the atoms' charges, and gives any maximum of the density on a bond between two like atoms of a non-metal or metalloid to those atoms.", "The values leave out spin–orbit coupling.", "The remaining notes are on the crystal's structure and ground state.", "Without spin–orbit coupling, the gap in r²SCAN+rVV10 of a compound of Pb, Bi or Po can be far wider than the real one, as it is in PbTe and Bi₂Te₃.", "With spin–orbit coupling a gap in r²SCAN+rVV10 is usually too narrow, so it needn't be nearer the real one than the gap without."], "structure": {"cell": {"a": 7.395, "b": 12.752, "c": 7.359, "beta": 109.4}, "sites": [["Ba", "2a", 0, 0, 0], ["Pb", "2d", 0, 0.5, 0.5], ["Pb", "4g", 0, 0.3356, 0], ["Pb", "4h", 0, 0.1687, 0.5], ["S", "4i", 0.2624, 0, 0.7511], ["S", "8j", 0.242, 0.3285, 0.7433]], "relaxed_in": "r²SCAN+rVV10", "starting_structure": "a calculated one from the Alexandria database"}, "values": {"mean_charges_e": {"Ba": 1.45, "Pb": 1.05, "S": -1.11}, "mean_basin_volumes_Å3": {"Ba": 25.9, "Pb": 24.9, "S": 29.4}}, "ground_state": {"method": "r²SCAN+rVV10", "program": "our DFT code", "energy_above_hull_meV_per_atom": 6, "magnetic_order": "none"}, "run_times": {"this_property": ["Our DFT code, r²SCAN+rVV10 single point with Bader charges (12 atoms, 5×5×5 k-mesh): 11 s on 16 vCPUs (Intel Xeon)."]}}